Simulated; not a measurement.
{"formula": "CuPdTe3", "space_group": "P2_1/m", "property": "orbital make-up of the electronic states", "method": {"name": "r²SCAN+rVV10, with Löwdin's projections of the states", "program": "our DFT code", "known_error": "In our tests on 61 crystals, our DFT code and VASP agreed within 0.05 eV on a centre and 1 point on a share nine times in ten, but another choice of orbitals often changes a share by 10 to 60% of itself, and typically moves a centre by 0.1 eV, or by 0.3 for an early metal's d and 0.7 for a metal's p."}, "notes": ["Our DFT code projects the states on free atoms' orbitals, made orthogonal by Löwdin's method, and our own script averages over energy, so counts and shares are approximate.", "A shell's centre is the mean energy of the middle 80% of its filled states, over all its element's atoms, and its marks are the means around their 10% and 90% points. Its count includes its share of the bonds, so a formally empty shell has one too.", "Energies are from the Fermi level, and states are counted down to −12 eV, or −17 for Te 5s and Te 5p. A shell may have gaps between its marks, so its centre is a mean and needn't be a level. Weight in a distant band can pull a mark far out, and the centre too.", "Densities of states are of both spins, and are converged to about 5%, except beside narrow peaks and in dips. Those at the Fermi level are averaged over about 0.1 eV, so beside a steep edge they take in its tail.", "The rest of the states lies in shells that aren't named, such as most elements' outer s, or in no orbital, as between the atoms. Most metals' empty p shells aren't projected on, so their neighbours' counts and shares take in part of that weight.", "These states are calculated without spin–orbit coupling, which would split Te 5p."], "structure": {"cell": {"a": 5.299, "b": 4.082, "c": 11.903, "beta": 101.81}, "sites": [["Cu", "2e", 0.1538, 0.25, 0.4139], ["Pd", "2e", 0.4466, 0.25, 0.8471], ["Te", "2e", 0.1469, 0.25, 0.6261], ["Te", "2e", 0.312, 0.25, 0.2293], ["Te", "2e", 0.7843, 0.25, 0.0633]], "relaxed_in": "r²SCAN+rVV10", "starting_structure": "a calculated one from the Alexandria database"}, "values": {"filled_shells": {"Cu 3d": {"electrons_per_atom": 9.7, "centre_eV": -2.91, "lower_mark_eV": -4.0, "upper_mark_eV": -1.7}, "Pd 4d": {"electrons_per_atom": 9.1, "centre_eV": -3.71, "lower_mark_eV": -5.3, "upper_mark_eV": -2.1}, "Te 5s": {"electrons_per_atom": 1.9, "centre_eV": -11.66, "lower_mark_eV": -12.8, "upper_mark_eV": -6.8}, "Te 5p": {"electrons_per_atom": 4.2, "centre_eV": -3.36, "lower_mark_eV": -5.7, "upper_mark_eV": -0.8}}, "states_at_the_fermi_level_per_eV_per_atom": 0.4, "mean_states_per_eV_per_atom_in_ranges_from_the_fermi_level": {"−1.5 to 0 eV": 0.59, "−0.3 to 0 eV": 0.4, "0 to 0.3 eV": 0.41, "0 to 1.5 eV": 0.49}, "shares_at_the_fermi_level_percent": {"Te 5p": 69, "Pd 4d": 13, "Cu 3d": 9, "Te 5s": 4, "the rest": 6}, "states_at_the_fermi_level_per_eV_per_atom_of_its_element": {"Cu 3d": 0.18, "Pd 4d": 0.25, "Te 5s": 0.025, "Te 5p": 0.46}}, "ground_state": {"method": "r²SCAN+rVV10", "program": "our DFT code", "energy_above_hull_meV_per_atom": 94, "magnetic_order": "none"}, "notes_on_the_results": {"notes": ["Within 1.5 eV of the Fermi level the density of states, per eV and atom and averaged over about 0.1 eV, is highest (0.87) at −1.35 eV. Within 1.5 eV of the Fermi level it is lowest (0.39) at −0.10 eV."]}, "run_times": {"this_property": ["Our DFT code, r²SCAN+rVV10 single point with density of states (10 atoms, 189 k-points, 1,248-point k-mesh for the density of states): 74 s on 16 vCPUs (Intel Xeon)."]}}